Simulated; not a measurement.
{"formula": "Ac2H2TeS", "space_group": "P-3m1", "property": "spin–orbit splittings at the band edges", "method": {"name": "r²SCAN with spin–orbit coupling", "program": "dft", "known_error": "In our tests on 11 semiconductors with no atom heavier than tellurium, r²SCAN's split-off energies were typically 5% under the measured ones (in Carrier and Wei, arXiv:cond-mat/0403409), while its gaps are usually too narrow, and its spin splittings have had only one test against measurement (Sakano et al., arXiv:1205.3005)."}, "notes": ["The bands, and so the gap, were made self-consistent with spin–orbit coupling, with no atom moved.", "The crystal has an inversion, which with time reversal keeps every level twofold, so no band's spins are split.", "The remaining notes are on the crystal's structure and ground state.", "The gap in r²SCAN is typically 20 to 30% too narrow, by our tests.", "With spin–orbit coupling a gap in r²SCAN is usually too narrow, so it needn't be nearer the real one than the gap without."], "caution": "Some of these results are doubtful; see the notes after them.", "structure": {"cell": {"a": 4.331, "c": 8.443}, "sites": [["Ac", "2d", "1/3", "2/3", 0.2737], ["H", "2d", "1/3", "2/3", 0.726], ["Te", "1a", 0, 0, 0], ["S", "1b", 0, 0, 0.5]], "relaxed_in": "r²SCAN", "starting_structure": "a calculated one from the Alexandria database"}, "values": {"r²SCAN_gap_without_the_coupling_eV": 2.49, "r²SCAN_gap_with_the_coupling_eV": 2.27, "valence_top_at": "Γ", "conduction_bottom_at": "Γ", "valence_spin_splitting_meV": 0, "valence_spin_splitting_coefficient_α_eV_Å": 0, "conduction_spin_splitting_meV": 0, "conduction_spin_splitting_coefficient_α_eV_Å": 0}, "ground_state": {"method": "r²SCAN", "program": "dft", "energy_above_hull_meV_per_atom": 7, "magnetic_order": "none"}, "notes_on_the_results": {"notes": ["Without the coupling, the valence edge at Γ has three levels within 319 meV. With it, the second pair of levels there lies 178 meV lower than the first, and the third 795 meV lower. The closest fit to one threefold level has a split-off energy of 648 meV. That doesn't count as a value, since levels so far apart may be unrelated, and fit by chance.", "Without the coupling, the conduction edge isn't a threefold level that lies clear of the other bands, so it gets no split-off energy."]}, "run_times": {"this_property": ["r²SCAN+SOC single point with band energies (6 atoms, 81 k-points, with a search for the band edges over many further k-points): 52 s on 16 vCPUs (Intel Xeon)."]}}